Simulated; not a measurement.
{"formula": "Cu2FeSiS4", "space_group": "Pmn2_1", "property": "surface energy and band edges", "of": {"face": "(1 2 0)", "termination": "CuS, with FeS at 0.29 Å and CuS at 1.42 Å beneath it as cut"}, "method": {"name": "r²SCAN on a slab", "program": "dft", "known_error": "Magnets with a gap are untested, and on ten faces of other crystals ionisation energies were on average 0.8 eV too low in r²SCAN and 0.4 eV off in HSE06, and up to 1.7 and 1.1 too low."}, "notes": ["The slab was started in the crystal's magnetic order, and no other was tried at the face.", "The moments are sizes, for each element's outermost atoms, however deep those lie. Each is within a sphere whose radius is about 0.4 of its atom's shortest bond, so a change in that bond at the face changes the value by that alone.", "The cut isn't flat, but goes round some atoms.", "The cut breaks 8.1 Cu–S (2.29 to 2.30 Å) and 2.0 Fe–S (2.35 Å) bonds per nm², for the two new faces together.", "The slab's atoms weren't shaken in DFT, so any distortion that orders the orbitals at the face may have been missed. In our tests with a U on six faces whose ions have a choice of orbitals, shaking lowered two surface energies, by 12 and 23%.", "The slab is bare and stoichiometric. A learned potential (PET-OMat) chose its cut and starting positions, from which r²SCAN relaxed it, with its middle held. A reconstruction may have been missed.", "The remaining notes are on the crystal's structure and ground state.", "r²SCAN can choose the wrong magnetic order, or give one to a crystal that really has none."], "caution": "The crystal's structure or ground state is in some doubt; see the notes after the results.", "structure": {"cell": {"a": 7.388, "b": 6.343, "c": 6.108}, "sites": [["Cu", "4b", 0.2483, 0.1738, 0], ["Fe", "2a", 0, 0.3441, 0.488], ["Si", "2a", 0, 0.6705, 0.9897], ["S", "2a", 0, 0.3521, 0.8716], ["S", "2a", 0, 0.6788, 0.3421], ["S", "4b", 0.2371, 0.8321, 0.8726]], "relaxed_in": "r²SCAN", "starting_structure": "a calculated one from the Materials Project", "slab": {"atoms": 192, "thickness_A": 17.5, "surface_cell": {"a": 12.22, "b": 17.2, "gamma": 110.8}}}, "values": {"surface_energy_J_per_m2": 0.36, "ionisation_energy_eV": 5.1, "electron_affinity_eV": 4.2, "gap_at_face_eV": 0.9, "tensile_surface_stress_averaged_over_directions_N_per_m": 0.0, "outer_atoms_move_out_from_slab_middle_A": {"Cu": -0.53, "S": 0.06}, "moment_within_spheres_of_topmost_atoms_μB": {"Fe": 3.24}, "their_moment_within_spheres_in_the_crystal_μB": {"Fe": 3.21}}, "ground_state": {"method": "r²SCAN", "program": "dft", "energy_above_hull_meV_per_atom": 0, "magnetic_order": "antiferromagnetic"}, "notes_on_the_results": {"notes": ["HSE06 wasn't run on this slab, and so gives no band edges, but it gives the crystal a gap of 2.51 eV.", "Another cut of this face gives 0.51 J/m².", "The remaining notes are on the crystal's structure and ground state.", "Without a U, the gap in r²SCAN of a compound with moments on an open d shell can be several times too narrow."]}, "run_times": {"this_property": ["The learned potential PET-OMat, first guess at the structure, which DFT may not use (32 atoms): 7 s on 4 vCPUs (Intel Xeon).", "The learned potential PET-OMat, screening and relaxations of candidate slabs, 5 runs: from 12 s (at most 96 atoms) to 8.3 min (at most 195 atoms, 7 faces) on 16 vCPUs, summing to 14 min.", "r²SCAN relaxation in a fixed cell, 5 runs (spin-polarised, cell with vacuum): from 3.0 min (64 atoms, 9 k-points, 5 steps) to 13 min (128 atoms, 4 k-points, 6 steps) on 16 vCPUs (AMD EPYC), summing to 38 min.", "r²SCAN relaxation in a fixed cell, 3 runs (spin-polarised, cell with vacuum): from 7.2 min (160 atoms, 6 k-points, 5 steps) to 9.3 min (192 atoms, 4 k-points, 6 steps) on 32 vCPUs (AMD EPYC), summing to 25 min.", "r²SCAN single point, 10 runs (spin-polarised): from 30 s (64 atoms, 4 k-points, cell with vacuum) to 8.6 min (128 atoms, 6 k-points, cell with vacuum) on 16 vCPUs (AMD EPYC), summing to 34 min.", "r²SCAN single point, 3 runs (spin-polarised, cell with vacuum): from 8.8 min (160 atoms, 9 k-points) to 9.7 min (192 atoms, 6 k-points) on 32 vCPUs (AMD EPYC), summing to 28 min.", "r²SCAN single point with band energies, 3 runs (spin-polarised): from 16 s (32 atoms, 16 k-points, bands at 1 k-point) to 6.8 min (96 atoms, 9 k-points, bands at 14 k-points, cell with vacuum) on 16 vCPUs (AMD EPYC), summing to 7.5 min.", "r²SCAN single point with band energies, 3 runs (bands at 14 k-points, spin-polarised, cell with vacuum): from 16 min (160 atoms, 9 k-points) to 21 min (192 atoms, 6 k-points) on 32 vCPUs (AMD EPYC), summing to 57 min.", "HSE06 single point with band energies (32 atoms, 16 k-points, bands at 3 k-points, spin-polarised): 2.6 min on 32 vCPUs (AMD EPYC).", "HSE06 single point (64 atoms, 4 k-points, spin-polarised, cell with vacuum): 91 min on 32 vCPUs (AMD EPYC).", "HSE06 single point, out of memory (96 atoms, 4 k-points, spin-polarised, cell with vacuum): 26 s on 16 vCPUs (AMD EPYC).", "Together these used 134 vCPU-hours.", "These runs were for 4 cuts of its faces together."]}}